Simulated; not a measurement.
{"formula": "NbNi15Sn4", "space_group": "P4/mmm", "property": "Bader charges", "method": {"name": "r²SCAN, with Bader's analysis of the density", "program": "our DFT code", "known_error": "In our tests on over 100 crystals, our DFT code's and VASP's mean charges of an element differed by 0.01 e in the median, and by about 0.3 e at most, in perchlorates, where our DFT code's match a calculation with all the electrons."}, "notes": ["Sites are numbered by element in the order of the structure's list, and are given only where an element's atoms differ by 0.05 e or more.", "A Bader charge is not an oxidation state: in a salt it's usually smaller, and in an alloy it also counts how the atoms share the space.", "Our own script averages the atoms' charges, and gives any maximum of the density on a bond between two like atoms of a non-metal or metalloid to those atoms.", "Electrons between the atoms, as in an electride, count as an atom's unless the density has a maximum there.", "The values leave out spin–orbit coupling."], "structure": {"cell": {"a": 3.682, "c": 18.344}, "sites": [["Nb", "1a", 0, 0, 0], ["Ni", "1c", 0.5, 0.5, 0], ["Ni", "2e", 0, 0.5, 0.5], ["Ni", "2h", 0.5, 0.5, 0.197], ["Ni", "2h", 0.5, 0.5, 0.3987], ["Ni", "4i", 0, 0.5, 0.0956], ["Ni", "4i", 0, 0.5, 0.2985], ["Sn", "2g", 0, 0, 0.1993], ["Sn", "2g", 0, 0, 0.3999]], "relaxed_in": "r²SCAN", "starting_structure": "a calculated one from the Alexandria database"}, "values": {"mean_charges_e": {"Nb": 1.29, "Ni": -0.23, "Sn": 0.56}, "charges_of_unlike_sites_e": {"Ni1": -0.37, "Ni2": -0.19, "Ni3": -0.2, "Ni4": -0.2, "Ni5": -0.3, "Ni6": -0.19}, "mean_basin_volumes_Å3": {"Nb": 12.2, "Ni": 11.8, "Sn": 14.8}}, "ground_state": {"method": "r²SCAN", "program": "our DFT code", "energy_above_hull_meV_per_atom": 0, "magnetic_order": "none"}, "run_times": {"this_property": ["Our DFT code, r²SCAN single point with Bader charges (20 atoms, 900 k-points): 52 s on 16 vCPUs (AMD EPYC)."]}}